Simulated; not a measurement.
{"formula": "Ca2GeP2", "space_group": "Cmc2_1", "property": "dielectric response", "method": {"name": "r²SCAN perturbation theory, at 0 K", "program": "dft", "known_error": "In our tests against measurements, in r²SCAN, electronic permittivities of main-group and closed-shell compounds were typically 4% too high (65 crystals), and static ones under 20 were 4% off (85, mostly measured at room temperature)."}, "notes": ["In our tests on crystals that have gaps under 1.5 eV and no Pb or Bi, the electronic permittivity was up to 40% off.", "The indices and the reflectance, at normal incidence, hold well below the gap and above the vibrations, and the polarisability is by Clausius and Mossotti's relation. A single permittivity is a mean over directions, and the single index and the reflectance follow from the mean electronic permittivity. The principal indices are listed lowest first, and the birefringence is their spread.", "Tensors have x along a and y in the plane of a and b, and a Born tensor is that of the atom at its site's listed position, with a row for each direction of the field. An element's sites are numbered in the structure's order.", "The listed frequencies are harmonic, at Γ and transverse, with each degenerate set given once. Stability away from Γ wasn't calculated."], "caution": "Some of these results are doubtful; see the notes after them.", "structure": {"cell": {"a": 3.809, "b": 19.024, "c": 6.204}, "sites": [["Ca", "4a", 0, 0.0357, 0], ["Ca", "4a", 0, 0.1952, 0.2978], ["Ge", "4a", 0, 0.3883, 0.1929], ["P", "4a", 0, 0.1872, 0.7817], ["P", "4a", 0, 0.4192, 0.8246]], "relaxed_in": "r²SCAN", "starting_structure": "a calculated one from the Alexandria database"}, "values": {"static_permittivity": 20.0, "electronic_permittivity": 11.1, "ionic_permittivity": 8.81, "refractive_index": 3.34, "principal_refractive_indices": [3.237, 3.269, 3.503], "birefringence": 0.265, "reflectance_below_the_gap": 0.291, "electronic_polarisability_Å3_per_formula_unit": 20.7, "static_permittivity_tensor": [[21.2, 0, 0], [0, 19.8, 0], [0, 0, 18.8]], "electronic_permittivity_tensor": [[12.3, 0, 0], [0, 10.7, 0], [0, 0, 10.5]], "born_charges_e": [{"site": "Ca1", "mean": 2.7, "tensor": [[2.94, 0, 0], [0, 2.57, 0.1], [0, -0.22, 2.58]]}, {"site": "Ca2", "mean": 2.27, "tensor": [[2.06, 0, 0], [0, 2.85, -0.38], [0, -0.7, 1.91]]}, {"site": "Ge", "mean": 0.88, "tensor": [[1.22, 0, 0], [0, 0.08, -0.8], [0, -0.81, 1.35]]}, {"site": "P1", "mean": -2.78, "tensor": [[-3.33, 0, 0], [0, -2.8, 0.19], [0, -0.03, -2.2]]}, {"site": "P2", "mean": -3.07, "tensor": [[-2.89, 0, 0], [0, -2.7, 0.91], [0, 0.24, -3.63]]}], "infrared_active_frequencies_cm-1": [79, 101, 110, 117, 133, 143, 145, 158, 171, 176, 183, 199, 204, 226, 234, 236, 265, 280, 314, 315, 329, 333], "permittivity_that_each_adds": [0.16, 0.09, 0.06, 0.93, 0.69, 0.0, 0.01, 0.0, 0.49, 1.84, 0.07, 0.61, 0.01, 1.22, 0.54, 0.26, 0.06, 0.84, 0.37, 0.05, 0.05, 0.46], "other_optical_frequencies_cm-1": [60, 122, 138, 221, 279], "highest_polar_longitudinal_frequency_cm-1": 362}, "ground_state": {"method": "r²SCAN", "program": "dft", "energy_above_hull_meV_per_atom": 89, "magnetic_order": "none"}, "notes_on_the_results": {"notes": ["The k-mesh may be coarse for the vibrations. It wasn't refined further, since a small error in their forces would change the static permittivity by under 4%.", "The least direct gap is only 0.83 eV in r²SCAN, whose gaps are usually too narrow, so the electronic permittivity and the figures that grow with it may be too large. In our tests r²SCAN's ε∞ was 7% above measurement in GaAs, but 29% in Cu₂O, whose band edge has d states.", "Of the 8.81 that the ions add to the mean permittivity, 1.84 comes from the vibration at 176 cm⁻¹ (kinetic energy 48% Ca and 46% P), 1.22 from that at 226 cm⁻¹ (71% P and 28% Ca) and 0.93 from that at 117 cm⁻¹ (70% Ca, 19% P and 12% Ge). The lowest vibration that adds 0.1 or more is at 79 cm⁻¹ (56% Ge, 30% P and 13% Ca), and adds 0.16. The polar vibrations' mean frequency, weighted by what each adds and taken over inverse squares, is 172 cm⁻¹.", "The lowest optical vibration's kinetic energy is 44% Ge, 42% Ca and 15% P, and the highest one's 76% P and 21% Ge.", "In this method a strain lowers the structure's energy, so it is mechanically unstable, and these values are for it undistorted.", "The remaining notes are on the crystal's structure and ground state.", "Another structure of this formula, one built by analogy with a form of Ba₂GeP₂, in space group P2_1/c, lies 30 meV per atom below the crystal.", "In r²SCAN, a gap as narrow as this crystal's is often half the real one, or less."]}, "run_times": {"this_property": ["r²SCAN DFPT Γ-point phonons, permittivity and Born charges with their ground state (10 atoms, 135 k-points, 336-point k-mesh for the density and further k-points of its own for the field's response): 2.8 min on 16 vCPUs (Intel Xeon)."]}}